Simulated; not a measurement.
{"formula": "Rb2PbNiCl6", "space_group": "Fm-3m", "property": "refractive index and optical absorption", "method": {"name": "r²SCAN+U+rVV10 by independent particles, moved to HSE06's gap, without excitons, local fields, phonons or spin–orbit coupling", "program": "dft", "known_error": "We have no test on magnets, and in our tests on 54 other crystals with direct gaps over 1.2 eV, it missed the refractive index measured below the gap by 3% on average."}, "notes": ["In a magnet one shift for all transitions is crude, and those within an ion's own shell, which colour many such crystals, are missing. Its magnetic order, with its orbitals, has less symmetry than the given structure, and so adds to any difference between polarisations. Domains, or warmth, would average that part out. If p, d or f levels of Pb form a band edge, spin–orbit coupling mixes them, which can brighten a weak or forbidden transition, though not one that parity forbids, and can shrink the spread between polarisations.", "Spin–orbit coupling, which is left out, narrows the band gap by an estimated 0.15 eV, and may move the onsets by as much.", "The onsets share the error of HSE06's gap. In our tests on 44 magnetic insulators of 3d metals, HSE06 missed the measured gap, mostly an edge of absorption, by 0.7 eV on average, and was usually too wide.", "The remaining notes are on the crystal's structure and ground state.", "In our tests on five chlorides and bromides, the gap in r²SCAN with a U was up to 1.5 eV too narrow.", "With spin–orbit coupling a gap in r²SCAN+U+rVV10 is usually too narrow, so it needn't be nearer the real one than the gap without.", "r²SCAN+U+rVV10 can choose the wrong magnetic order, or give one to a crystal that really has none."], "caution": "Some of these results are doubtful; see the notes after them.", "values": {"refractive_index_at_long_wavelengths": 1.88, "electronic_permittivity": 3.53, "refractive_index_at_589_nm": 1.95, "abbe_number": 15, "onset_of_direct_absorption_at_1_per_μm_eV": 3.43, "onset_above_band_gap_eV": 0.09, "onset_of_direct_absorption_at_10_per_μm_eV": 3.56, "direct_absorption_at_589_nm_per_μm": 0, "efficiency_of_an_ideal_solar_cell_0.5_μm_thick_by_direct_absorption_percent": 1.5}, "structure": {"cell": {"a": 10.388}, "sites": [["Rb", "8c", 0.25, 0.25, 0.25], ["Pb", "4a", 0, 0, 0], ["Ni", "4b", 0.5, 0.5, 0.5], ["Cl", "24e", 0.2691, 0, 0]], "relaxed_in": "r²SCAN+U+rVV10 (U = 2.4 eV on Ni)", "starting_structure": "a calculated one from the Open Quantum Materials Database"}, "ground_state": {"method": "r²SCAN+U+rVV10", "program": "dft", "energy_above_hull_meV_per_atom": 51, "magnetic_order": "antiferromagnetic"}, "notes_on_the_results": {"notes": ["Every transition is moved up by 0.79 eV, which makes the least direct gap 3.43 eV, as in HSE06. The band gap in HSE06 is 3.34 eV, and without phonons nothing is absorbed between the two.", "The transition across r²SCAN+U+rVV10's least direct gap is weak: its Kane energy 2|p|²/m is 0.75 eV, as a mean over polarisations. The first transition at that point whose mean Kane energy is 1 eV or more lies 0.16 eV higher.", "Some polarisation reaches 1 per μm at 3.43 eV, and at 3.51 eV all of them do, a spread of 0.08 eV.", "Up to 10 eV, the mean ε₂, smoothed by 0.1 eV, has peaks of 2.7 at 3.7 eV, 1.8 at 4.8 eV and 4.4 at 6.4 eV.", "The order of its spins splits polarisations that the given structure makes alike, so the spread of the onsets is unsure, and the birefringence may owe something to that order."]}, "run_times": {"this_property": ["HSE06 single point with band energies (20 atoms, 16 k-points, bands at 3 k-points, spin-polarised): 75 s on 16 vCPUs (Intel Xeon).", "r²SCAN+U+rVV10 single point with independent-particle optics (20 atoms, 64 k-points, 202 bands, k·p interpolation between the k-points, spin-polarised): 81 s on 16 vCPUs (Intel Xeon).", "r²SCAN+U+rVV10 single point with independent-particle optics (20 atoms, 64 k-points, 1 k-point for the optics, 53 empty bands, spin-polarised): 48 s on 16 vCPUs (Intel Xeon).", "Together these used 54 vCPU-minutes."]}}